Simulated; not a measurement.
{"formula": "V2MoO8", "space_group": "Cm", "property": "lattice thermal conductivity", "of": {"temperature_K": 300}, "method": {"name": "harmonic phonons by finite displacements in r²SCAN+rVV10", "program": "Our DFT code for the forces and phonopy 4.13 for the interpolation, with our own scripts for the force constants and sums", "known_error": "In our tests of r²SCAN, 11 of 136 crystals with a measured structure had an imaginary mode, and in 7 crystals whose lowest mode was at 20i to 73i cm⁻¹, VASP's lay within 9 cm⁻¹ of it."}, "notes": ["Wavevectors q are in the reciprocal axes of the conventional cell.", "The remaining notes are on the crystal's structure and ground state.", "The gap in r²SCAN+rVV10 is typically 20 to 30% too narrow, by our tests."], "caution": "Some of these results are doubtful; see the notes after them.", "structure": {"cell": {"a": 18.887, "b": 3.633, "c": 4.149, "beta": 89.89}, "sites": [["V", "2a", 0, 0, 0], ["V", "2a", 0.3788, 0, 0.7864], ["Mo", "2a", 0.1889, 0, 0.8064], ["O", "2a", 0.0019, 0, 0.3804], ["O", "2a", 0.0907, 0, 0.891], ["O", "2a", 0.1891, 0, 0.3983], ["O", "2a", 0.2881, 0, 0.8865], ["O", "2a", 0.3781, 0, 0.4059], ["O", "2a", 0.4812, 0, 0.9015], ["O", "2a", 0.6897, 0, 0.9081], ["O", "2a", 0.8983, 0, 0.8864]], "relaxed_in": "r²SCAN+rVV10", "starting_structure": "a calculated one from the Alexandria database"}, "values": {"conductivity_W_per_m_K": null}, "ground_state": {"method": "r²SCAN+rVV10", "program": "our DFT code", "energy_above_hull_meV_per_atom": 31, "magnetic_order": "none"}, "notes_on_the_results": {"notes": ["No conductivity was calculated, since the Boltzmann equation needs every phonon to be real.", "There are imaginary modes at 5 of the 6 wavevectors that were calculated. The lowest calculated mode is 120i cm⁻¹ at q = (0, 0, 1/2). It has 62% of its kinetic energy on Mo and 34% on O, and moves the atoms mostly along b. O moves furthest. So the crystal would distort at 0 K, unless zero-point motion prevents it. Heat can make such a structure stable, which harmonic phonons can't show."]}, "run_times": {"this_property": ["Our DFT code, r²SCAN+rVV10 single point (11 atoms, 160 k-points): 26 s on 4 vCPUs (AMD EPYC).", "Our DFT code, r²SCAN+rVV10 single point, 176 runs: from 6 s (11 atoms, 160 k-points) to 27 s (22 atoms, 80 k-points) on 16 vCPUs, summing to 41 min.", "Our DFT code, r²SCAN DFPT permittivity and Born charges with their ground state (11 atoms, 100 k-points, further k-points of its own for the field's response): 14 s on 16 vCPUs (AMD EPYC).", "phonopy, phonon spectrum and thermal properties from given force constants (11 atoms): 15 s on 4 vCPUs (Intel Xeon).", "phonopy, phonon density of states from given force constants (11 atoms): 7 s on 4 vCPUs (Intel Xeon).", "Together these used 11 vCPU-hours."]}}